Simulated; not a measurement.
{"formula": "Ba2CdP2", "space_group": "Cmc2_1", "property": "relaxed structure and formation energy", "method": {"name": "r²SCAN+rVV10", "program": "dft"}, "notes": ["A learned potential took the relaxation's first steps, and DFT finished it. No distortion of lower symmetry was looked for, except any that an order of spins or orbitals brings, so the crystal may be unstable against one.", "The hull is built from a list of measured and predicted phases of these elements, in the same method. Most of those were relaxed by a learned potential and then loosely by DFT, which in a few left the potential's cell as it was.", "A label such as Ba1 counts that element's sites, in the structure's order.", "The formation energy is relative to bcc Ba, hcp Cd and black P (measured enthalpies usually start from red P or else from white P, which lies higher).", "Our list of phases has no other structure of this formula, so none was compared."], "caution": "Some of these results are doubtful; see the notes after them.", "structure": {"cell": {"a": 4.477, "b": 17, "c": 7.949}, "sites": [["Ba", "4a", 0, 0.0417, 0], ["Ba", "4a", 0, 0.2035, 0.3343], ["Cd", "4a", 0, 0.4054, 0.1454], ["P", "4a", 0, 0.1711, 0.7225], ["P", "4a", 0, 0.4424, 0.8035]], "relaxed_in": "r²SCAN+rVV10", "before_relaxation": {"source": "a calculated one, made by putting other elements into a structure from the Materials Project or the Crystallography Open Database and relaxing it with the learned potential PET-OMat", "space_group": "Cmc2_1", "cell": {"a": 4.505, "b": 17.222, "c": 8.064}, "sites": [["Ba", "4a", 0, 0.0418, 0], ["Ba", "4a", 0, 0.204, 0.3427], ["Cd", "4a", 0, 0.405, 0.1483], ["P", "4a", 0, 0.1718, 0.7267], ["P", "4a", 0, 0.4421, 0.8069]]}}, "values": {"formation_energy_eV_per_atom": -1.088, "energy_above_hull_meV_per_atom": 0, "cohesive_energy_eV_per_atom": 3.66, "band_gap_eV": 1.03, "gap_is_direct": true, "least_direct_gap_eV": 1.03, "density_g_per_cm3": 4.93, "volume_Å3_per_atom": 30.25, "magnetic_order": "none", "dimensions_of_bonding": 3, "is_polar": true, "nearest_neighbours_Å": {"Cd–P": 2.66, "Ba–P": 3.11}, "neighbours": {"Ba1": "5 P (1 at 3.11, 2 at 3.21 and 2 at 3.30 Å) and 2 Cd at 3.42 Å [1 more P at 4.03 Å]", "Ba2": "5 P (1 at 3.14, 2 at 3.22 and 2 at 3.35 Å) [BaP₅ square pyramid]", "Cd": "4 P (2 at 2.66, 1 at 2.79 and 1 at 2.88 Å) and 2 Ba at 3.42 Å [CdP₄ tetrahedron, angles 103 to 115°]", "P1": "2 Cd at 2.66 Å (115° apart) and 4 Ba (1 at 3.11, 1 at 3.14 and 2 at 3.22 Å)", "P2": "2 Cd at 2.79 and 2.88 Å (129° apart) and 6 Ba (2 at 3.21, 2 at 3.30 and 2 at 3.35 Å)"}, "shortest_distances_of_other_pairs_Å": {"Ba–Ba": 3.82}, "lowest_mixture_of_other_formulas": [{"formula": "Ba3Cd2P4", "space_group": "C2/m", "share_of_atoms": 0.487, "formation_energy_eV_per_atom": -0.999, "structure_is_by_analogy": true}, {"formula": "Ba5P4", "space_group": "Cmce", "share_of_atoms": 0.412, "formation_energy_eV_per_atom": -1.291, "structure_is_from": "the Materials Project"}, {"formula": "BaCd11", "space_group": "I4_1/amd", "share_of_atoms": 0.1, "formation_energy_eV_per_atom": -0.208, "structure_is_from": "the Materials Project"}], "energy_above_that_mixture_meV_per_atom": -48}, "notes_on_the_results": {"notes": ["Through its 5 P, Ba1 shares edges with 6 Ba and 4 Cd, and corners with 11 Ba (Ba–P–Ba 106 to 145°) and 2 Cd. Through its 5 P, Ba2 shares edges with 4 Ba and 3 Cd, and corners with 11 Ba (Ba–P–Ba 99 to 145°) and 4 Cd. Through its 4 P, Cd shares edges with 7 Ba, and corners with 6 Ba and 4 Cd (Cd–P–Cd 115 to 129°).", "The relaxed crystal is itself among the listed phases, one built by analogy with a form of Ba₂CdAs₂.", "No moments survive from a start with parallel spins.", "The band gap is direct, at Γ.", "At its size, the gap in r²SCAN+rVV10 is typically 20 to 40% too narrow, by our tests, and can be under half the real one."], "on_the_method": {"known_error": "On compounds with a large volume per atom in our tests, it missed measured formation enthalpies by 0.06 eV per atom and volumes by 1.7% on average. Its competing phases and elements may have used any of our builds. Put on one zero, their energies agreed within 0.13 meV per atom in nine of ten, but about one magnetic run in fifty ended in another state."}}, "run_times": {"relaxation_and_ground_state": ["r²SCAN+rVV10 single point, 2 runs (10 atoms): 27 s (45 k-points, spin-polarised) and 38 s (160 k-points) on 4 vCPUs (Intel Xeon).", "r²SCAN+rVV10 relaxation (10 atoms, 60 k-points, 5 steps): 11 s on 16 vCPUs (AMD EPYC).", "r²SCAN+rVV10 single point with band energies (10 atoms, 45 k-points, bands at 62 k-points): 10 s on 16 vCPUs (AMD EPYC).", "r²SCAN+rVV10 single point with band energies (10 atoms, 45 k-points, bands at 4 k-points): 17 s on 4 vCPUs (Intel Xeon).", "Together these used 11 vCPU-minutes."]}}